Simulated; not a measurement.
{"formula": "Y6Sb5Te", "space_group": "C2/m", "property": "electric field gradients and quadrupole couplings", "method": {"name": "r²SCAN+rVV10", "program": "dft", "known_error": "In our tests on 74 crystals, 83 quadrupole couplings of various elements lay typically 10% from the measured ones, and within 25% four times in five, though small ones can be far off."}, "notes": ["The gradients are for atoms at rest. Vzz is the tensor's principal value of largest size. A coupling is the size of eQVzz/h, for the isotope's tabulated quadrupole moment Q (Stone, IAEA, INDC(NDS)-0833, 2021). A site's number counts its element's sites in the structure's order.", "Spin–orbit coupling is left out, which can move the gradients at and beside Sb and Te. In our tests it moved some heavy elements' by next to nothing, and Bi's in Bi₂Se₃ by over half."], "caution": "Some of these results are doubtful; see the notes after them.", "structure": {"cell": {"a": 7.562, "b": 13.111, "c": 7.562, "beta": 109.45}, "sites": [["Y", "4i", 0.2449, 0, 0.7525], ["Y", "8j", 0.2456, 0.1696, 0.2462], ["Sb", "2a", 0, 0, 0], ["Sb", "4g", 0, 0.3356, 0], ["Sb", "4h", 0, 0.1672, 0.5], ["Te", "2d", 0, 0.5, 0.5]], "relaxed_in": "r²SCAN+rVV10", "starting_structure": "a calculated one from the Alexandria database"}, "values": {"sites": {"Y1": {"Vzz_1e21_V_per_m2": 2.01, "asymmetry": 0.07}, "Y2": {"Vzz_1e21_V_per_m2": 2.2, "asymmetry": 0.03}, "Sb1": {"Vzz_1e21_V_per_m2": -2.89, "asymmetry": 0.48, "Vzz_axis": "towards a neighbouring Y", "isotope": "121Sb", "quadrupole_coupling_size_MHz": 38.0, "highest_NQR_line_MHz": 11.0}, "Sb2": {"Vzz_1e21_V_per_m2": 1.39, "asymmetry": 0.17, "Vzz_axis": "at 82° to its shortest bond (to Y)", "isotope": "121Sb", "quadrupole_coupling_size_MHz": 18.3, "highest_NQR_line_MHz": 5.46}, "Sb3": {"Vzz_1e21_V_per_m2": -0.75, "asymmetry": 0.24, "Vzz_axis": "at 53° to its shortest bond (to Y)", "isotope": "121Sb", "quadrupole_coupling_size_MHz": 9.88, "highest_NQR_line_MHz": 2.93}, "Te": {"Vzz_1e21_V_per_m2": -0.42, "asymmetry": 0.7}}}, "ground_state": {"method": "r²SCAN+rVV10", "program": "dft", "energy_above_hull_meV_per_atom": 0, "magnetic_order": "none"}, "notes_on_the_results": {"notes": ["At Sb2, a coarser mesh of k-points changes the gradient by 5%.", "At Sb3, a coarser mesh of k-points changes the gradient by 10%.", "By Löwdin's projections, Sb1's p orbital along the axis of Vzz holds 1.35 electrons, and the two across it 1.34 each on average; Sb2's p orbital along the axis of Vzz holds 1.34 electrons, and the two across it 1.34 each on average; Sb3's p orbital along the axis of Vzz holds 1.34 electrons, and the two across it 1.35 each on average. These counts move charge from anions to cations, so they compare only between sites with like neighbours, and to about 0.03 electron. In our tests an imbalance of under 0.2 electron followed the gradient poorly.", "At Y1, Y2 and Te, a coarser mesh of k-points may change the gradient by up to a quarter, or by 0.04 × 10²¹ V/m² where it is small."]}, "run_times": {"this_property": ["r²SCAN+rVV10 single point with electric field gradients, 2 runs (12 atoms): 18 s (294 k-points) and 32 s (576 k-points) on 16 vCPUs (AMD EPYC).", "r²SCAN+rVV10 single point (12 atoms, 294 k-points): 22 s on 16 vCPUs (AMD EPYC).", "Together these used 19 vCPU-minutes."]}}